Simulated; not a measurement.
{"formula": "Y3Au4Al4", "space_group": "Immm", "property": "electric field gradients and quadrupole couplings", "method": {"name": "r²SCAN", "program": "dft", "known_error": "These runs use's own PAW data, which differ from the ground state's."}, "notes": ["The gradients are for atoms at rest. Vzz is the tensor's principal value of largest size. A coupling is the size of eQVzz/h, for the isotope's tabulated quadrupole moment Q (Stone, IAEA, INDC(NDS)-0833, 2021). A site's number counts its element's sites in the structure's order.", "Spin–orbit coupling is left out, which can move the gradients at and beside Au. In our tests it moved some heavy elements' by next to nothing, and Bi's in Bi₂Se₃ by over half."], "caution": "Some of these results are doubtful; see the notes after them.", "values": {"sites": {"Y1": {"Vzz_1e21_V_per_m2": 2.88, "asymmetry": 0.69}, "Y2": {"Vzz_1e21_V_per_m2": -3.9, "asymmetry": 0.2}, "Au1": {"Vzz_1e21_V_per_m2": 17.3, "asymmetry": 0.88, "Vzz_axis": "along a", "isotope": "197Au", "quadrupole_coupling_size_MHz": 228, "highest_NQR_line_MHz": 128}, "Au2": {"Vzz_1e21_V_per_m2": 41.8, "asymmetry": 0.14, "Vzz_axis": "along a", "isotope": "197Au", "quadrupole_coupling_size_MHz": 552, "highest_NQR_line_MHz": 277}, "Al1": {"Vzz_1e21_V_per_m2": 3.44, "asymmetry": 0.31, "isotope": "27Al", "quadrupole_coupling_size_MHz": 12.2, "highest_NQR_line_MHz": 3.6}, "Al2": {"Vzz_1e21_V_per_m2": 2.24, "asymmetry": 0.17, "isotope": "27Al", "quadrupole_coupling_size_MHz": 7.94, "highest_NQR_line_MHz": 2.37}}}, "structure": {"cell": {"a": 3.748, "b": 4.513, "c": 26.704}, "sites": [["Y", "2a", 0, 0, 0], ["Y", "4j", 0.5, 0, 0.3558], ["Au", "4i", 0, 0, 0.262], ["Au", "4j", 0.5, 0, 0.0954], ["Al", "4i", 0, 0, 0.4511], ["Al", "4j", 0.5, 0, 0.1912]], "relaxed_in": "r²SCAN", "starting_structure": "a calculated one from the Alexandria database"}, "ground_state": {"method": "r²SCAN", "program": "dft", "energy_above_hull_meV_per_atom": 87, "magnetic_order": "none"}, "notes_on_the_results": {"notes": ["By Löwdin's projections in the DFT code, Au1's d orbitals hold 9.60 electrons, and dxy + dx²−y² − (dxz + dyz)/2 − dz² is −0.05, with z along the axis of Vzz; Au2's d orbitals hold 9.56 electrons, and dxy + dx²−y² − (dxz + dyz)/2 − dz² is −0.08, with z along the axis of Vzz. These counts move charge from anions to cations, so they compare only between sites with like neighbours, and to about 0.03 electron. A positive imbalance makes Vzz more positive, but uneven p orbitals, which aren't counted, often outweigh it.", "The gradient at Au1 and Au2 is less sure than the known error says. Those of linear gold(I) were 11 to 38% too small, and those of square-planar gold(III) up to 1.9 mm/s off, most of all where the measured one is near zero.", "At Y1, Y2, Al1 and Al2, a coarser mesh of k-points may change the gradient by up to a quarter, or by 0.04 × 10²¹ V/m² where it is small.", "Where the asymmetry is near 1, Vzz's sign and axis say little.", "The remaining notes are on the crystal's structure and ground state.", "Another structure of this formula, one built by analogy with a form of Ho₃Au₄Al₄, in space group Immm too but with its atoms arranged differently, lies 85 meV per atom below the crystal."]}, "run_times": {"this_property": ["r²SCAN single point with electric field gradients (11 atoms, 880 k-points): 2.0 min on 4 vCPUs (Intel Xeon).", "r²SCAN single point with electric field gradients on a coarser k-mesh as a check (11 atoms, 392 k-points): 50 s on 4 vCPUs (Intel Xeon).", "r²SCAN single point (11 atoms, 392 k-points): 59 s on 4 vCPUs (Intel Xeon).", "Together these used 15 vCPU-minutes."]}}